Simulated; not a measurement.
{"fragment": "SiI2", "formula": "SiI2", "face": "C54-TiSi₂(111)", "about": "Part of a network of reactions for the thermal atomic layer deposition of TiSi2 on itself. The slab was cut from the crystal at rev-vdW-DF2's lattice (a = 4.805, b = 8.267, c = 8.541 Å), and is 6.9 Å thick, with its lowest 42% of atoms held and Si outermost. In rev-vdW-DF2 it had the lowest surface energy of 26 endings of 9 low-index faces that aren't polar, each in its smallest cell, at chemical potentials midway between those of the film's equilibria with its two neighbouring solids. In rev-vdW-DF2's tests of this slab with Cl, CO and an adatom, a finer k-mesh than the energies' moved an energy of adsorption by up to 0.01 eV (1.1%), a wider cell (where the site was the same) by 0.006 eV (0.5%), and more held layers by 0.04 eV (3.5%), where the percentages are of those energies' mean size. The film is taken to be this form of the crystal, though it may grow in another, or be amorphous.", "method": "Plane-wave PAW DFT. rev-vdW-DF2 made the structures and vibrations, from starts that learned potentials proposed, and r²SCAN+rVV10, optB88-vdW and RPBE are single points on those structures. optB88-vdW is close kin to rev-vdW-DF2, so their agreement shows little, and RPBE has no dispersion, so it binds large fragments too weakly. A star marks what is adsorbed. Each fragment is alone in its cell on a clean face, where a film that grows is crowded and rough. Energies are electronic, with no zero-point energy unless they say so. The slab is Ti24Si48, with its lowest 30 atoms held, in a cell of 1.36 nm² by 22.5 Å, with a dipole correction. Its k-mesh is 2×2 shifted for structures and 3×3 for energies, which are extrapolated from a Gaussian smearing of 0.2 eV. Each energy had a search for lower electronic states. rev-vdW-DF2's also tested for a magnet, and the other methods have spin only where it found one. Free molecules and solids were relaxed in rev-vdW-DF2 too, in cells and meshes of their own, and each method has one cutoff for them and the slab. Atoms count as bonded within 1.22 times the sum of their covalent radii plus 0.1 Å, and hollows of different stacking aren't told apart. Wavenumbers are with the slab held still, so by the reduced mass the stretch of a bond to one of its atoms is too low, by up to about half where that atom is much the lighter.", "search": "The learned potential PET-MAD relaxed 112 starts, which were made by docking it at random sites. It then tried 64 changes to the lowest. Another learned potential relaxed 144 more starts. DFT relaxed 5 of the proposed structures.", "known_errors": ["Against 9 binding energies of H, O and small molecules on Ru, Rh and Ir, derived from measurements, the mean absolute error was 0.33 eV (29% of the mean size) in rev-vdW-DF2, 0.49 (43%) in r²SCAN+rVV10, 0.33 (29%) in optB88-vdW and 0.29 (25%) in RPBE. In rev-vdW-DF2, all of them were too strong. RPBE's error is mostly that of NH₃ and two alkanes, which it binds too weakly or not at all. In rev-vdW-DF2, 7 differences between them of over 0.2 eV (0.61 on average) were 25% off, and 100% had the right sign. So rev-vdW-DF2 missed our pass mark (0.2 eV and 25%, with differences under 50% off and 85% right in sign). Trends between faces are barely tested. No measured case had a halogen, a precursor or a large ligand, or was on Mo or a compound.", "A random 75 early fragments were searched again, about three times as hard and from another seed. In rev-vdW-DF2 that found a state over 0.1 eV lower (3% of a mean formation energy) in 6 of them, by at most 0.8 eV. The larger ones among them had had about 50 to 65 starts on PET-MAD, where later ones have 112."], "first_starts_that_became_something_else_on_PET-MAD": {"SiI* + I*": 36, "2 I* + Si*": 7}, "adsorption_energy_eV": {"reaction": "SiI2(g) → SiI2*", "rev-vdW-DF2": -2.22, "r²SCAN+rVV10": -2.44, "optB88-vdW": -2.17, "RPBE": -1.35, "range": "1.09 eV, 53% of their mean size (0.27 eV without RPBE)", "signs": "agree"}, "formation_energy_eV": {"reaction": "2 HI(g) + SiH4(g) → SiI2* + 3 H2(g)", "rev-vdW-DF2": -2.31, "r²SCAN+rVV10": -2.26, "optB88-vdW": -2.3, "RPBE": -1.38, "range": "0.93 eV, 45% of their mean size (0.05 eV without RPBE)", "signs": "agree"}, "desorption": {"about": "Whole, by detailed balance with an ideal gas, assuming that every collision sticks with no barrier, on 15 sites a nm². It may react sooner. The adsorbate's atoms vibrate harmonically on a rigid slab, with imaginary modes and those under 50 cm⁻¹ raised to that, which understates the entropy of what is loosely bound.", "°C": [200, 300, 400], "rev-vdW-DF2_zero_point_change_on_adsorbing_eV": 0.03, "free_energy_of_adsorption_at_10_Pa_eV": {"rev-vdW-DF2": [-0.86, -0.59, -0.32], "r²SCAN+rVV10": [-1.07, -0.8, -0.54], "optB88-vdW": [-0.81, -0.54, -0.27], "RPBE": [0.02, 0.29, 0.55]}, "log10_rate_constant_per_s": {"rev-vdW-DF2": [-5.4, -1.5, 1.2], "r²SCAN+rVV10": [-7.7, -3.4, -0.4], "optB88-vdW": [-4.9, -1.1, 1.6], "RPBE": [3.9, 6.2, 7.8], "range": [11.6, 9.6, 8.2], "range_without_RPBE": [2.8, 2.3, 2.0]}}, "in_rev-vdW-DF2": {"bonded": "Si to 2 Si and 1 Ti", "bonds_to_the_slab_Å": {"Si2–Ti(s)": [2.49], "Si2–Si(s)": [2.53, 2.89]}, "own_bonds_Å": {"I1–Si2": 2.54, "Si2–I3": 2.52}, "bader_charge_e": -0.29, "bader_charges_e": {"I1": -0.41, "Si2": 0.54, "I3": -0.42}, "work_function_eV": {"clean": 4.68, "with_it": 4.82}, "d_band_centre_of_the_bonded_atoms_when_clean_eV": 1.13, "largest_move_of_a_slab_atom_Å": 0.04, "wavenumbers_cm-1": "16 24 26 63 66 105 174 300 361", "poses_and_their_eV_above_it_on_the_structures_mesh": [["Si to 2 Si and 1 Ti", 0.0], ["Si to 1 Si and 1 Ti", 0.08], ["Si to 2 Si and 1 Ti", 0.38]], "structure_Å": "I1 0.00 0.00 2.93; Si2 -1.44 -1.35 1.34; I3 -1.94 -3.37 2.77; Ti(s) -2.12 -0.69 -0.96; Si(s) -0.16 -2.26 -0.64; Si(s) -3.77 -2.40 -0.02"}, "doubts": ["Some of these results are doubtful; see the notes after them."], "notes_on_the_results": {"doubts": ["In DFT 1 of its 5 starts didn't stay whole, and the lowest of those became SiI* + I*, so this minimum may be a high and short-lived one, whose energy is no guide to how strongly the face binds it."]}, "run_times": ["a search for a fragment's poses with the learned potential PET-MAD (75 atoms): 354 s on 16 vCPUs (AMD EPYC).", "relaxations with a learned potential, and not DFT (75 atoms): 17 s on one shared H100.", "rev-vdW-DF2 relaxation of a slab, 6 runs (72 to 75 atoms): 25 to 146 s each on 16 vCPUs (AMD EPYC).", "rev-vdW-DF2 single point on a slab, with a search for lower electronic states, 4 runs (72 to 75 atoms): 15 to 339 s each on 16 vCPUs (AMD EPYC).", "r²SCAN+rVV10 single point on a slab, with a search for lower electronic states, 2 runs (72 to 75 atoms): 68 to 113 s each on 16 vCPUs (AMD EPYC).", "optB88-vdW single point on a slab, with a search for lower electronic states, 2 runs (72 to 75 atoms): 23 to 44 s each on 16 vCPUs (AMD EPYC).", "RPBE single point on a slab, with a search for lower electronic states, 2 runs (72 to 75 atoms): 31 to 47 s each on 16 vCPUs (AMD EPYC).", "rev-vdW-DF2 force constants of an adsorbate by finite differences in the DFT code (75 atoms): 258 s on 16 vCPUs (AMD EPYC)."]}